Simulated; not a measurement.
{"title": "the first reaction of F• near the Ge–Si back bond of (*Si)₂(*SiF)GeF, on Si(100)-(2×1), with one F on each dimer atom", "sort": "an etchant's first reaction at a bond", "process": "chemical etching, by neutral molecules or atoms in a vacuum, with no ions, light or solvent", "equation": "the surface + F(g) → F (on its neighbour Si48), with the surface's Si36–Si48 parted", "notation": "A star marks an atom that is bound to the rest of the solid, a dot a dangling bond, and (g) one molecule or atom in the gas.", "surface": "Si(100)-(2×1), with one F on each dimer atom. Ge took the place of the reacting Si atom.", "molecules": ["F, fluorine atom"], "method": {"slab": "The slab was cut from the bulk crystal, with 7 atomic layers and an H-capped back. The lowest 2 layers and their H are held. For this record DFT relaxed all but the 32 held atoms of the slab's 80 (GeSi₅₅H₁₆F₈), in a periodic cell of 10.87 by 10.87 Å at 90° (1.18 nm²) that is 25 Å high.", "dft": "Plane-wave PAW DFT, with a cutoff of 570 eV (around which the plane waves fade out), a 2×2 mesh of k-points shifted from Γ by 0.5 and 0.5 of a step, Gaussian smearing of 0.01 eV and a dipole correction. Each gas is one molecule in a box, at the same cutoff. Structures were converged on r²SCAN+rVV10's own forces, to 0.03 eV/Å unless a doubt says otherwise, by our optimiser, in which a learned potential only chooses the next point. Each energy is then a single point with a search for lower electronic states, magnetic ones included. The values in HSE06-D3(BJ), rev-vdW-DF2 and RPBE are such single points on r²SCAN+rVV10's structures, and not those methods' own minima or saddles. RPBE has no dispersion term, so can put a state that dispersion binds, as it does a large adsorbed molecule, far too high.", "search": "Paths were searched with the potential PET-MAD (PET-MAD-S 1.6, learned from r²SCAN without spin), with D3(BJ) added. From 3 choices of reacting atoms it relaxed 96 poses with the bonds half made, tried to climb from 5 of them to saddles, and drove the bonds from 10 other starts, and found 13 paths, repeats included. The choices were of these sorts: at the reacting atom; at its neighbour. One of the lowest paths was then tried in DFT. A lower path, or another reaction altogether, may exist. Any barrier between the gas and the path's start wasn't searched for in DFT. Beside those counts, a second search from 25 new starts, with another learned potential, offered DFT no further path. Paths that begin after some other reaction were refused.", "clusters": "A value “on a cluster” is the slab's in HSE06-D3(BJ), plus the named method's less HSE06-D3(BJ)'s on H18FGeSi9, which is cut from each structure around the reacting atoms, with H on its 18 cut bonds. A gas is its own cluster. Those runs are the DFT code's, all-electron and scalar-relativistic, with the functionals in x2c-TZVPPall with added diffuse functions, and with no counterpoise correction. CCSD(T) is on restricted Hartree–Fock orbitals, with a frozen core and frozen natural orbitals, in x2c-TZVPPall, and MP2 adds the step to x2c-QZVPPall with diffuse functions, without extrapolating. Whatever the cluster leaves out, such as most of a molecule's binding by dispersion, stays the hybrid's. As a test of the cut, the change from r²SCAN+rVV10 to HSE06-D3(BJ) in the reaction energy differs by 0.05 eV between cluster and slab, or 1% of that value.", "zero_point_terms": "They are harmonic, from the vibrations of 6 atoms at and around the reacting bonds, with all the others held.", "warnings": "The optimiser's points go through the program's interface for dynamics, which can warn of a trajectory's energy whenever the search jumps to an unrelated structure. A real change of electronic state at a given structure shows against its single point, and is then listed as a doubt."}, "known_errors": ["For five abstractions of H from silanes and germane by H or Br atoms in the gas, whose measured activation energies are 0.03 to 0.22 eV, r²SCAN+rVV10 and HSE06-D3(BJ) gave no barrier, and CCSD(T) on r²SCAN+rVV10's paths was 67% too low, so all missed our mark. The highest step of one atom's removal didn't predict the measured activation energies of eight whole etches of Si and SiO₂, and missed our mark. Three of those, all by halogens or their atoms, had a stage for which no path to a stable product was found, and the other five were off by 0.8 eV on average (about 80%).", "In a random 44 steps with a whole barrier, a harder search from another seed moved that by a mean 0.04 eV (3%), and lowered no highest saddle by over 0.05 eV, but in two it found only a barrier 0.3 or 0.5 eV (5 or 48%) higher. Of eight with a partial or stray path, it lowered one by 1.05 eV (75% of those barriers' mean). Of 11 with no barrier, it gave a saddle in one. ", "Energies are electronic ones, extrapolated to no smearing, with no zero-point, thermal or entropy terms and no spin–orbit coupling. They hold for this slab and coverage, and the slab's size wasn't varied for this case.", "Only this bond was searched, so the etchant may react more easily at another. "], "doubts": ["Semilocal DFT spreads an unpaired electron too widely, which usually lowers a radical's barriers, and can remove them.", "Some of these results are doubtful; see the notes after them."], "reacting_bonds": {"mechanism_searched": "A search for the cleavage of just this bond found no path from the whole etchant and surface. So this one asked only for the radical's binding to either of its atoms, and the equation tells what followed. A further try then did find a path for that cleavage, which has a record of its own.", "how_the_search_began": "at its neighbour", "bonds_to_form": ["Si48–F81"]}, "outcome": "No barrier was found along this path. DFT followed it downhill to the reacted state. It starts 0.19 eV below the reactants apart, with the gas's nearest atom 3.0 Å from one of the surface's.", "values": [{"quantity": "barrier from the path's start to its end", "definition": "No saddle was found, in r²SCAN+rVV10. The other methods didn't test that.", "eV": {"r²SCAN+rVV10": 0.0}}, {"quantity": "reaction energy", "definition": "The energy of the path's end less that of the reactants apart. It's negative where the step releases energy. The product is the minimum in which this path ends, and may not be the lowest.", "eV": {"r²SCAN+rVV10": -3.43, "CCSD(T) on a cluster": -3.16, "HSE06-D3(BJ)": -3.18, "rev-vdW-DF2": -3.59, "RPBE": -3.06, "ωB97M-V on a cluster": -3.26}, "agreement": "The slab's 3 methods with dispersion agree on the sign, and span 0.41 eV, or 12% of r²SCAN+rVV10's value. RPBE, without dispersion, has the same sign as r²SCAN+rVV10.", "zero_point_term_to_add_eV": {"r²SCAN+rVV10": 0.05}}], "states": {"about": "All of these are r²SCAN+rVV10's, unless a key names another method. An atom's number is its place in the cell, and a bonded neighbour is any atom within about 1.3 times the sum of the covalent radii, which at a saddle can be a mere contact. Energies count from the surface before the step, with any arriving gas far away. Bader's charges are left out where their basins were doubtful, and on a slab with covalent bonds between like atoms, where their signs can mislead. Löwdin's are on another scale, and are too positive by the electrons that their orbitals miss, as their mean shows. Atoms' moments are Hirshfeld's. A slab's gap and edges are those of the whole thin slab at its k-points, surface states and underside included, so they aren't the material's own. Those points omit Γ, so they can overstate even the slab's gap, and serve only to compare states. The dipole is the whole cell's, and is positive where its positive end is on top.", "in_order": [{"state": "the surface before the step", "is": "a minimum", "bonded_neighbours_Å": {"Si48": "Si56 2.35, Si36 2.36, Si33 2.36, Ge49 2.39"}, "loewdin_charges_e": {"Si48": -0.02, "mean of all atoms": 0.04}, "gap_eV": {"r²SCAN+rVV10": 1.43, "HSE06-D3(BJ)": 1.88}, "band_edges_from_the_vacuum_eV": {"r²SCAN+rVV10": {"highest_filled": -6.86, "lowest_empty": -5.43}, "HSE06-D3(BJ)": {"highest_filled": -7.23, "lowest_empty": -5.35}}, "dipole_e_Å": -1.1}, {"state": "the arriving gas", "is": "an atom of F", "bonded_neighbours_Å": {"F81": "none"}, "loewdin_charges_e": {"F81": 0.0, "mean of all atoms": 0.0}, "moments_muB": {"molecule": 1.0, "F81": 1.0}}, {"state": "the path's start", "is": "no minimum, but the point from which DFT's free relaxation began, as the potential's search placed it", "energy_eV": -0.19, "lengths_Å": {"Si48–F81": 4.68}}, {"state": "the path's end", "is": "a minimum", "energy_eV": -3.43, "lengths_Å": {"Si48–F81": 1.63}, "bonded_neighbours_Å": {"Si48": "F81 1.63, Si56 2.37, Si33 2.40, Ge49 2.41", "F81": "Si48 1.63"}, "loewdin_charges_e": {"Si48": 0.59, "F81": -0.47, "mean of all atoms": 0.04}, "moments_muB": {"cell": 1.0, "Si36": 0.41}, "gap_eV": {"r²SCAN+rVV10": 0.64, "HSE06-D3(BJ)": 0.96}, "dipole_e_Å": -1.24, "other_bonds_since_the_reactants": "Si36–Si48 parted"}]}, "structures": {"about": "Positions in Å of the reacting groups and the atoms that hold them, with the vacuum along +z. The minima and saddles are r²SCAN+rVV10's. The slab is periodic in its plane, so two bonded atoms may be printed a cell apart.", "the path's start": "Si33 -0.01 5.44 12.48; Si36 2.71 2.72 12.28; Si48 1.38 4.00 13.75; Ge49 3.24 4.92 14.95; Si56 0.48 2.19 14.97; F81 0.26 5.17 18.15", "the path's end": "Si33 0.01 5.41 12.47; Si36 2.75 2.68 12.25; Si48 1.01 4.35 14.38; Ge49 3.28 4.93 14.97; Si56 0.46 2.13 15.01; F81 0.20 5.17 15.54"}, "notes_on_the_results": {"doubts": ["By the path's end, Si36–Si48 parted too. The search didn't ask for that, and the energies include it."]}, "run_times": ["r²SCAN+rVV10 relaxation, with the learned potential PET-MAD choosing the steps, 6 runs (80 to 81 atoms): 29 to 1,956 s each on 16 vCPUs (AMD EPYC, Intel Xeon).", "r²SCAN+rVV10 single point, with a search for lower electronic states, 10 runs (80 to 81 atoms): 47 to 899 s each on 16 vCPUs (AMD EPYC, Intel Xeon).", "search for the step's paths with the learned potential PET-MAD and D3(BJ), 2 runs (81 atoms): 516 to 1,043 s each on 16 vCPUs (AMD EPYC, Intel Xeon).", "starts for a second search with the learned potential PET-MAD and D3(BJ), 2 runs (81 atoms): 86 to 89 s each on 8 vCPUs (Intel Xeon).", "searches for saddles and their ends with a learned potential, and not DFT, 2 runs (81 atoms): 16 to 99 s each on one shared H100.", "single points on a second search's paths with the learned potential PET-MAD and D3(BJ) (81 atoms): 50 s on 4 vCPUs (Intel Xeon).", "r²SCAN+rVV10 relaxation of a molecule in the DFT code, with the learned potential PET-MAD choosing the steps (1 atoms): 19 s on 8 vCPUs (AMD EPYC).", "r²SCAN+rVV10 single point of a molecule in the DFT code, with a search for lower electronic states (1 atoms): 22 s on 8 vCPUs (AMD EPYC).", "r²SCAN+rVV10 search for saddles and their ends in the DFT code, with the learned potential PET-MAD choosing the steps, 2 runs (81 atoms): 1,576 to 16,479 s each on 16 vCPUs (AMD EPYC, Intel Xeon).", "search for the lowest product with the learned potential PET-MAD and D3(BJ) (81 atoms): 116 s on 16 vCPUs (Intel Xeon).", "rev-vdW-DF2 single point of a molecule in the DFT code, with a search for lower electronic states (1 atoms): 17 s on 8 vCPUs (AMD EPYC).", "RPBE single point of a molecule in the DFT code, with a search for lower electronic states (1 atoms): 8 s on 8 vCPUs (AMD EPYC).", "HSE06-D3(BJ) single point of a molecule in the DFT code, with a search for lower electronic states (1 atoms): 10 s on 8 vCPUs (AMD EPYC).", "rev-vdW-DF2 single point, with a search for lower electronic states, 3 runs (80 to 81 atoms): 36 to 105 s each on 16 vCPUs (AMD EPYC, Intel Xeon).", "RPBE single point, with a search for lower electronic states, 3 runs (80 to 81 atoms): 35 to 152 s each on 16 vCPUs (AMD EPYC).", "HSE06-D3(BJ) single point, with a search for lower electronic states, 3 runs (80 to 81 atoms): 17 to 42 s each on one H100.", "r²SCAN+rVV10 force constants by finite differences in the DFT code, 4 runs (80 to 81 atoms): 287 to 2,172 s each on 16 vCPUs (AMD EPYC, Intel Xeon, Intel Xeon 6975P-C).", "r²SCAN+rVV10 force constants by finite differences in the DFT code (1 atoms): 24 s on 8 vCPUs (AMD EPYC).", "single points of a molecule or a capped cluster in HSE06-D3(BJ), ωB97M-V, r²SCAN+rVV10, in a triple-zeta basis, in the DFT code, 5 runs (1 to 29 atoms): 3 to 108 s each on 8 vCPUs (AMD EPYC, AMD EPYC 9755, Intel Xeon).", "CCSD(T) of a molecule or a capped cluster in a triple-zeta basis, with MP2 in a quadruple-zeta one, in the DFT code, 4 runs (25 to 29 atoms): 147 to 1,538 s each on 32 vCPUs (AMD EPYC, Intel Xeon).", "CCSD(T) of a molecule or a capped cluster in a triple-zeta basis, with MP2 in a quadruple-zeta one, in the DFT code (1 atoms): 5 s on 8 vCPUs (AMD EPYC).", "search for open lines to the bond with the learned potential PET-MAD and D3(BJ) (81 atoms): 732 s on 16 vCPUs (AMD EPYC).", "r²SCAN+rVV10 search for a direct attack in the DFT code, with the learned potential PET-MAD choosing the steps, 5 runs (81 atoms): 883 to 3,604 s each on 16 vCPUs (AMD EPYC, Intel Xeon).", "first guesses at the step's saddles with the learned potential PET-MAD and D3(BJ) (81 atoms): 63 s on 16 vCPUs (Intel Xeon).", "relaxations with a learned potential, and not DFT (81 atoms): 18 s on one shared H100.", "checks of the proposed structures with the learned potential PET-MAD and D3(BJ) (81 atoms): 24 s on 8 vCPUs (Intel Xeon).", "search for an intact product with the learned potential PET-MAD and D3(BJ) (81 atoms): 190 s on 16 vCPUs (Intel Xeon)."]}